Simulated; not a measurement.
{"formula": "Pd3SnTe", "space_group": "Pmc2_1", "property": "Bader charges", "method": {"name": "r²SCAN, with Bader's analysis of the density", "program": "our DFT code", "known_error": "In our tests on over 100 crystals, our DFT code's and VASP's mean charges of an element differed by 0.01 e in the median, and by about 0.3 e at most, in perchlorates, where our DFT code's match a calculation with all the electrons."}, "notes": ["Sites are numbered by element in the order of the structure's list, and are given only where an element's atoms differ by 0.05 e or more.", "A Bader charge is not an oxidation state: in a salt it's usually smaller, and in an alloy it also counts how the atoms share the space.", "Our own script averages the atoms' charges, and gives any maximum of the density on a bond between two like atoms of a non-metal or metalloid to those atoms.", "Electrons between the atoms, as in an electride, count as an atom's unless the density has a maximum there.", "The values leave out spin–orbit coupling."], "structure": {"cell": {"a": 4.399, "b": 8.303, "c": 5.528}, "sites": [["Pd", "2a", 0, 0.0485, 0], ["Pd", "2a", 0, 0.2935, 0.3814], ["Pd", "2b", 0.5, 0.2052, 0.7396], ["Sn", "2b", 0.5, 0.125, 0.2667], ["Te", "2a", 0, 0.3693, 0.8621]], "relaxed_in": "r²SCAN", "starting_structure": "a calculated one from the Alexandria database"}, "values": {"mean_charges_e": {"Pd": -0.29, "Sn": 0.74, "Te": 0.12}, "charges_of_unlike_sites_e": {"Pd1": -0.29, "Pd2": -0.26, "Pd3": -0.31}, "mean_basin_volumes_Å3": {"Pd": 18.6, "Sn": 17.8, "Te": 27.4}}, "ground_state": {"method": "r²SCAN", "program": "our DFT code", "energy_above_hull_meV_per_atom": 91, "magnetic_order": "none"}, "run_times": {"this_property": ["Our DFT code, r²SCAN single point with Bader charges (10 atoms, 450 k-points): 1.8 min on 4 vCPUs (Intel Xeon)."]}}